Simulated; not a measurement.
{"step": "Ru(C6H6)(tmm)* → Ru(tmm)* + C6H6*", "covered_by": "H*, 16 in the cell, or 10.1 a nm²", "abbreviations": {"tmm": "trimethylenemethane, C4H6", "C6H6": "benzene, C6H6"}, "face": "Ru(0001)", "about": "Part of a network of reactions for the thermal atomic layer deposition of Ru on itself. The slab was cut from the crystal at rev-vdW-DF2's lattice (a = 2.711, c = 4.276 Å), and is 6.4 Å thick, with its lowest 50% of atoms held. In rev-vdW-DF2's tests of this slab with Cl, CO and an adatom, a finer k-mesh than the energies' moved an energy of adsorption by up to 0.01 eV (0.5%), a wider cell (where the site was the same) by 0.01 eV (0.6%), and more held layers by 0.07 eV (3.3%), where the percentages are of those energies' mean size.", "method": "Plane-wave PAW DFT in our DFT code. rev-vdW-DF2 made the structures and vibrations, from starts that learned potentials proposed, and r²SCAN+rVV10, optB88-vdW and RPBE are single points on those structures. optB88-vdW is close kin to rev-vdW-DF2, so their agreement shows little. RPBE has no dispersion, so it binds large fragments too weakly, to the slab and to each other. A star marks what is adsorbed. Energies are electronic, with no zero-point energy unless they say so. PET-MAD ran with D3 dispersion. The slab is Ru100, with its lowest 50 atoms held, in a cell of 1.59 nm² by 25 Å, with a dipole correction. Its k-mesh is 2×2 shifted for structures and 3×3 shifted for energies, which are extrapolated from a Gaussian smearing of 0.2 eV. Each energy had a search for lower electronic states. rev-vdW-DF2's also tested for a magnet, and the other methods have spin only where it found one. In a bond or a structure the slab's atoms are marked (s) and the layer's (l), and z is from the slab's highest atom under the layer alone. Atoms count as bonded within 1.22 times the sum of their covalent radii plus 0.1 Å, and hollows of different stacking aren't told apart. Wavenumbers are with the slab held still, so by the reduced mass the stretch of a bond to one of its atoms is too low, by up to about half where that atom is much the lighter. The layer is held still too, so the stretch of a heavy atom's bond to one of its light atoms can be several times too low. The layer's copies are spectators, and whatever the equation names is added to them. Every structure has that same count, which stay whole on the slab but are arranged anew, and its energy is taken against the layer alone, as its own search arranged it, which needn't be the lowest way. What is added can squeeze the spectators into the rest of a small cell, which can cost more than on a wide face at this coverage. Only a metal atom that is added, bare or in a complex, may bond to spectators, and not if one of its ligands is their like. Any other bond to one counts as another species, and so as another step. Whether such a layer would form, or last at a process's temperature, isn't tested here. Each reactant and product is at its lowest found, in a cell of its own with the whole layer. But Ru(C6H6)(tmm)* was sought by landing the free molecule, so a lower form may lie behind a barrier. A path may pass through such a form, and the values still count from the given one.", "the_layer_alone_in_rev-vdW-DF2": {"copies_by_their_bonds": {"H to 3 Ru": 16}}, "search": "The learned potential PET-MAD began 64 scans, tried tops in 192 further arrangements of the spectators, and refined the lowest. DFT tried 3 of its lowest paths, and a lower one may exist. Moves between sites, of the spectators too, are taken to be faster than the step.", "known_errors": ["Against 15 barriers of small molecules on Ru, Rh, Ir and NiAl, derived from measurements (three are those of functionals that match molecular beams, one of them RPBE), the mean absolute error was 0.41 eV (46% of the mean size) in rev-vdW-DF2, 0.50 (55%) in r²SCAN+rVV10, 0.35 (39%) in optB88-vdW and 0.16 (18%) in RPBE. On average rev-vdW-DF2 put the 7 from the gas 0.56 eV (77%) too low, the 5 splittings on the surface 0.29 eV (31%) too low and the 3 recombinations 0.28 eV (22%) too high. In rev-vdW-DF2, 29 differences between them of over 0.2 eV (0.87 on average) were 58% off, and 86% had the right sign. So rev-vdW-DF2 missed our pass mark (0.2 eV and 25%, with differences under 50% off and 85% right in sign). RPBE met it. Trends between faces are barely tested. No measured case had a halogen, a precursor or a large ligand, or was on Mo or a silicide.", "In all 26 whole reactions that were checked against tabulated enthalpies (of metal halides, carbonyls and RuO₄), all four methods put the way from the gaseous precursor to the film too far uphill, by a mean 1.6 to 1.9 eV a molecule (47% to 57% of the mean size). Their spread doesn't show this error, and how it's shared among the steps is unknown.", "That check is of clean faces. Among spectators only two values were checked, water's binding among O on Ru and CO's barrier to burning among O on Rh (with 0.44 of a layer, against the measured 0.5), and the mean absolute error was 0.18 eV (20% of the mean size) in rev-vdW-DF2, 0.33 (37%) in r²SCAN+rVV10, 0.18 (21%) in optB88-vdW and 0.27 (30%) in RPBE. These are too few for a pass.", "A lower arrangement may exist. A fragment that is no step's reactant has seldom had such a start.", "Of 161 random states and tops on covered faces, a search twice as long from another seed found one lower by over 0.1 eV for 29 (18%), by 1.12 eV at most, and only a higher one for 25. It found one for 1 of the 2 that had none.", "In 14 random cases with no spin in the narrower cells, VASP's r²SCAN+rVV10 gave the saddles' heights over their two ends within 0.008 eV of this program's on average (1.0% of their mean size), and 0.04 eV at worst."], "outcome": "The top is a saddle that was converged on DFT's forces, with a negative curvature along its mode. DFT relaxations from its two sides gave the structures before and after it. Those could stop at 0.05 eV/Å, so either may be a shelf and no true minimum. It's the highest point of a path of several stages, not all of which DFT followed. The reactants are still whole on both sides of this saddle, so it only changes how they're bound. A further search went on from there towards the products, and its top lies 1.81 eV lower in rev-vdW-DF2.", "top_above_the_reactants_eV": {"covered": {"rev-vdW-DF2": 1.05, "r²SCAN+rVV10": 1.07, "optB88-vdW": 0.98, "RPBE": 0.86, "range": "0.21 eV, 21% of their mean size (0.09 eV without RPBE)"}}, "top_above_the_free_molecule_eV": {"covered": {"rev-vdW-DF2": -0.44, "r²SCAN+rVV10": -0.8, "optB88-vdW": -0.41, "RPBE": 1.35, "range": "2.15 eV, 287% of their mean size (0.39 eV without RPBE)", "signs": "differ, but only by RPBE's"}}, "rates": {"about": "By transition-state theory, at kT/h over the highest in free energy of the top and the two sides, with no tunnelling, diffusion or count of equivalent paths. Where two fragments meet, a constant is per site, and is to be multiplied by both coverages. The adsorbate's atoms vibrate harmonically on a rigid slab, with imaginary modes and those under 50 cm⁻¹ raised to that, which understates the entropy of what is loosely bound. They leave out the layer's own vibrations and the entropy of its arrangements. The products apart have no energy here, so no rise to them is counted.", "°C": [200, 300, 400], "forward": {"rev-vdW-DF2_zero_point_change_to_the_top_eV": -0.03, "rev-vdW-DF2_prefactor_over_the_top_at_300_°C_per_s": "4.1e+12", "log10_rate_constant_per_s": {"rev-vdW-DF2": [1.8, 3.7, 5.0], "r²SCAN+rVV10": [1.6, 3.5, 4.9], "optB88-vdW": [2.5, 4.3, 5.5], "RPBE": [3.8, 5.4, 6.5], "range": [2.2, 1.9, 1.6], "range_without_RPBE": [0.9, 0.8, 0.6]}}, "from_the_gas": {"about": "Of an ideal gas that is trapped at every collision, and then either leaves or takes this step, on 15 sites a nm². It assumes a free way to where the path begins, which may be a ready hole in the layer, so the real chance may be orders of magnitude lower.", "collisions_per_site_and_s_at_10_Pa": [5300.0, 4800.0, 4400.0], "log10_chance_per_collision_if_the_way_in_is_free": {"rev-vdW-DF2": [-0.1, -0.5, -0.9], "r²SCAN+rVV10": [0.0, 0.0, 0.0], "optB88-vdW": [-0.3, -0.7, -1.1], "RPBE": [-18.6, -16.1, -14.2], "range": [18.6, 16.1, 14.2], "range_without_RPBE": [0.3, 0.7, 1.1]}}}, "in_rev-vdW-DF2": {"apart": {"Ru(C6H6)(tmm)*": "C to 1 Ru (×6)"}, "along_the_path": {"before": {"eV_against_the_top_on_the_structures_mesh": -1.0, "parting_Ru1–C16_Å": 2.28, "bonded": "C to 1 Ru (×6)"}, "top": {"eV_against_the_top_on_the_structures_mesh": 0.0, "parting_Ru1–C16_Å": 2.19, "bonded": "C to 1 Ru (×5)"}, "after": {"eV_against_the_top_on_the_structures_mesh": -0.14, "parting_Ru1–C16_Å": 2.17, "bonded": "C to 1 Ru (×6)"}}, "at_the_top": {"bonds_to_the_slab_Å": {"C12–Ru(s)": [2.26], "C14–Ru(s)": [2.21], "C18–Ru(s)": [2.26], "C20–Ru(s)": [2.31], "C22–Ru(s)": [2.21]}, "own_bonds_Å": {"Ru1–C2": 2.12, "Ru1–C5": 2.01, "C2–C5": 1.45, "Ru1–C6": 2.12, "C5–C6": 1.45, "Ru1–C9": 2.1, "C5–C9": 1.45, "C12–C14": 1.44, "Ru1–C16": 2.19, "C14–C16": 1.47, "Ru1–C18": 2.25, "C16–C18": 1.46, "C18–C20": 1.47, "C12–C22": 1.47, "C20–C22": 1.43}, "bader_charge_e": -0.19, "bader_charges_e": {"Ru1": 0.55, "C2": -0.12, "C5": -0.07, "C6": -0.12, "C9": -0.1, "C12": -0.12, "C14": -0.1, "C16": -0.16, "C18": -0.26, "C20": -0.12, "C22": -0.1}, "work_function_eV": {"the_layer_alone": 5.28, "with_it": 4.26}, "wavenumbers_cm-1": "66i 27 31 55 75 86 94 109 134 280 316 344 361 378 414 435 456 464 467 532 544 564 670 719 731 747 760 769 776 807 829 839 853 895 907 912 917 925 928 966 984 1001 1006 1059 1095 1116 1277 1300 1303 1320 1344 1355 1379 1402 1430 1435 1450 2936 2974 3013 3018 3023 3039 3054 3065 3068 3096 3104 3107", "to_the_nearest_spectators_Å": ["H17–H(l) 2.79", "H15–H(l) 2.89", "H13–H(l) 2.92"]}}, "notes": ["The clean face's top is no saddle.", "In RPBE the reactant lies above the free molecule at this structure, so barriers and rates from that state mean little there."], "doubts": ["The barrier to getting through the layer from the gas has no estimate here, and may be what limits this step."], "run_times": ["a search for a fragment's layers with the learned potential PET-MAD (138 atoms): 2,236 s on 16 vCPUs (AMD EPYC).", "anneals by molecular dynamics, and relaxations with a learned potential, and not DFT (116 atoms): 110 s on one shared H100.", "relaxations with a learned potential, and not DFT (116 atoms): 1 s on one shared H100.", "rev-vdW-DF2 relaxation of a slab in our DFT code, 5 runs (116 atoms): 65 to 98 s each on 16 vCPUs (AMD EPYC).", "rev-vdW-DF2 single point on a slab in our DFT code, with a search for lower electronic states, 4 runs (116 to 139 atoms): 39 to 929 s each on 16 vCPUs (AMD EPYC).", "a search for a fragment's poses with the learned potential PET-MAD (123 atoms): 1,322 s on 16 vCPUs (AMD EPYC).", "a search for a step's saddles with the learned potential PET-MAD, 3 runs (123 to 139 atoms): 3,585 to 9,403 s each on 16 vCPUs (AMD EPYC, Intel Xeon).", "a search for a fragment's poses among spectators with the learned potential PET-MAD (139 atoms): 398 s on 16 vCPUs (AMD EPYC).", "rev-vdW-DF2 search for a saddle and its ends in our DFT code, with the learned potential PET-MAD choosing the steps, 2 runs (139 atoms): 3,356 to 6,991 s each on 16 vCPUs (AMD EPYC).", "r²SCAN+rVV10 single point on a slab in our DFT code, with a search for lower electronic states, 2 runs (116 to 139 atoms): 365 to 993 s each on 16 vCPUs (AMD EPYC, Intel Xeon).", "optB88-vdW single point on a slab in our DFT code, with a search for lower electronic states, 2 runs (116 to 139 atoms): 90 to 461 s each on 16 vCPUs (AMD EPYC, Intel Xeon).", "RPBE single point on a slab in our DFT code, with a search for lower electronic states, 2 runs (116 to 139 atoms): 61 to 217 s each on 16 vCPUs (AMD EPYC, Intel Xeon).", "rev-vdW-DF2 force constants of an adsorbate by finite differences in our DFT code, 4 runs (139 atoms): 997 to 1,405 s each on 16 vCPUs (AMD EPYC)."]}